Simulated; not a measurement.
{"material": "amorphous Ti₀.₇Ta₀.₃O₁.₅₆N₀.₃₉ on GaSb", "family": "amorphous insulators on silicon, germanium and other cubic channels", "design": {"channel": "GaSb", "host": "Ti", "guest": "Ta", "share": 0.3, "nitrogen": 0.2}, "what": "one periodic stack of amorphous Ti₀.₇Ta₀.₃O₁.₅₆N₀.₃₉ and GaSb(001), with two interfaces", "formula": "Ga48Ta16Ti37N22O93Sb40", "method": "A stack is periodic, with two abrupt interfaces on GaSb(001), and has no native oxide, interlayer, hydrogen or fixed charge. Both of the channel's faces end in Ga. The insulator has just enough extra anions to take the electrons of the faces' cut bonds. The insulator was melted and quenched between the faces by the learned potential PET-MAD, with every mass set to 25 u, under restraints that keep the channel whole, its back bonds free of anions, the anions apart and the film unpolarised. Then r²SCAN relaxed it for up to about eight steps at one k-point, with the channel's inner planes held, and lined up the two sides by the potentials at their atoms. The insulator's edges are medians over 6 cells of the glass alone, which PET-MAD quenched and r²SCAN relaxed. They are from PBE0 with 1/ε∞ of exact exchange, in one snapshot of PET-MAD's zero-point and 300 K vibrations. The channel's edges are HSE06's at r²SCAN's lattice, with the valence edge raised as spin–orbit coupling raises r²SCAN's. The code is our DFT code, but for the channel's lattice and spin–orbit shift and the glass's ε∞, which are VASP's.", "check_against_measurements": {"summary": "This method failed its check, against internal photoemission from one group on 12 channels and photoemission from seven groups on silicon. Between channels, a change in the insulator's conduction edge over the channel's valence edge was 0.68 eV off (root mean square), where 0.5 was allowed and predicting no change gives 0.70. A change of insulator was 0.69 eV off for electrons, against 0.64, and 0.87 for holes, against 0.92. Without silica, both were about twice as far off as predicting no change. Against internal photoemission, the conduction edges of insulators other than silica lay 0.5 eV too low on silicon, on average, and 0.5 eV too high on germanium. Barriers for holes were 0.7 eV too high on average, and Al₂O₃'s and HfO₂'s on silicon 0.9 to 2.3 eV too high. Nine of the alloy channels weren't compared, SiGe among them. The channel's gap, which the barrier for electrons subtracts, is unchecked, as are the density, the permittivity and the bonds.", "properties": {}}, "caveats": ["The potential feels no long-range field, and it sets where the ions near the interface end up, and so the interface's dipole. Melting eight pairs again in r²SCAN moved their mean barriers by up to 0.7 eV, and the standard errors leave that out.", "A stack has a gap if r²SCAN gives it over 0.3 eV at its one k-point. The others are averaged in, and the mean is unsound if they are the majority.", "By our own rule, a cell is partly crystallised if its cations' strongest Bragg peak is over half a perfect crystal's. Glassy ones have 0.15 to 0.4 of it, and some lie between.", "The hybrid's gaps of these glasses can miss those of real films by about 2 eV either way. Silica's is 9.9 eV against a measured 8.9 (Afanas'ev and Stesmans, 2000)."], "this_stack": {"electron_barrier_ev": 0.568, "hole_barrier_ev": 2.681, "r2scan_gap_at_one_k_point_ev": 0.759}, "mean_of_all_stacks": {"electron_barrier_ev": 0.608, "hole_barrier_ev": 2.64, "percent_with_a_gap": 100.0}, "partly_crystallised": false, "strongest_bragg_peak_of_the_cations": 0.159, "mean_atom_of_the_channel_faces": {"bonds_to_insulator_anions": 2.0, "bonds_to_insulator_cations": 0.188, "bonds_along_the_face": 0.0, "share_with_under_four_bonds": 0.0}, "largest_force_left_ev_angstrom": 0.389, "quench_ps": 14.7, "structure_from_learned_potential": {"lattice_angstrom": [[12.272, 0.0, 0.0], [0.0, 12.272, 0.0], [0.0, 0.0, 33.451]], "sites_fractional": [["Ga", 0.9728, 0.9684, 0.4499], ["Ga", 0.2439, 0.2625, 0.4629], ["Ga", 0.9721, 0.5, 0.451], ["Ga", 0.2112, 0.693, 0.467], ["Ga", 0.5671, 0.0574, 0.4674], ["Ga", 0.7449, 0.2451, 0.4468], ["Ga", 0.4522, 0.4695, 0.4555], ["Ga", 0.7585, 0.7831, 0.4576], ["Sb", 0.1131, 0.3692, 0.4126], ["Sb", 0.3807, 0.1259, 0.4229], ["Sb", 0.131, 0.8591, 0.417], ["Sb", 0.3625, 0.6259, 0.4146], ["Sb", 0.6099, 0.3764, 0.4104], ["Sb", 0.8741, 0.1171, 0.4064], ["Sb", 0.6215, 0.8953, 0.4141], ["Sb", 0.8563, 0.6358, 0.41], ["Ga", 0.9997, 0.2466, 0.3651], ["Ga", 0.2545, 0.9998, 0.3719], ["Ga", 0.0001, 0.7488, 0.3675], ["Ga", 0.2431, 0.4954, 0.3678], ["Ga", 0.4903, 0.2429, 0.3678], ["Ga", 0.7465, 0.9964, 0.3638], ["Ga", 0.4998, 0.7536, 0.3694], ["Ga", 0.7423, 0.4985, 0.3665], ["Sb", 0.125, 0.125, 0.321], ["Sb", 0.375, 0.375, 0.321], ["Sb", 0.125, 0.625, 0.321], ["Sb", 0.375, 0.875, 0.321], ["Sb", 0.625, 0.125, 0.321], ["Sb", 0.875, 0.375, 0.321], ["Sb", 0.625, 0.625, 0.321], ["Sb", 0.875, 0.875, 0.321], ["Ga", 0.0, 0.0, 0.2751], ["Ga", 0.25, 0.25, 0.2751], ["Ga", 0.0, 0.5, 0.2751], ["Ga", 0.25, 0.75, 0.2751], ["Ga", 0.5, 0.0, 0.2751], ["Ga", 0.75, 0.25, 0.2751], ["Ga", 0.5, 0.5, 0.2751], ["Ga", 0.75, 0.75, 0.2751], ["Sb", 0.125, 0.375, 0.2293], ["Sb", 0.375, 0.125, 0.2293], ["Sb", 0.125, 0.875, 0.2293], ["Sb", 0.375, 0.625, 0.2293], ["Sb", 0.625, 0.375, 0.2293], ["Sb", 0.875, 0.125, 0.2293], ["Sb", 0.625, 0.875, 0.2293], ["Sb", 0.875, 0.625, 0.2293], ["Ga", 0.0, 0.25, 0.1834], ["Ga", 0.25, 0.0, 0.1834], ["Ga", 0.0, 0.75, 0.1834], ["Ga", 0.25, 0.5, 0.1834], ["Ga", 0.5, 0.25, 0.1834], ["Ga", 0.75, 0.0, 0.1834], ["Ga", 0.5, 0.75, 0.1834], ["Ga", 0.75, 0.5, 0.1834], ["Sb", 0.125, 0.125, 0.1376], ["Sb", 0.375, 0.375, 0.1376], ["Sb", 0.125, 0.625, 0.1376], ["Sb", 0.375, 0.875, 0.1376], ["Sb", 0.625, 0.125, 0.1376], ["Sb", 0.875, 0.375, 0.1376], ["Sb", 0.625, 0.625, 0.1376], ["Sb", 0.875, 0.875, 0.1376], ["Ga", 0.9981, 0.9979, 0.0906], ["Ga", 0.2504, 0.2483, 0.0891], ["Ga", 0.9972, 0.5043, 0.0887], ["Ga", 0.2444, 0.7547, 0.0921], ["Ga", 0.4973, 0.9992, 0.0912], ["Ga", 0.7582, 0.2442, 0.0905], ["Ga", 0.508, 0.4934, 0.0927], ["Ga", 0.7517, 0.7503, 0.0898], ["Sb", 0.1183, 0.3706, 0.0447], ["Sb", 0.3707, 0.1118, 0.0432], ["Sb", 0.122, 0.8774, 0.043], ["Sb", 0.3784, 0.626, 0.0535], ["Sb", 0.6368, 0.3711, 0.0459], ["Sb", 0.8771, 0.115, 0.0406], ["Sb", 0.6218, 0.8744, 0.0451], ["Sb", 0.8751, 0.6343, 0.0398], ["Ga", 0.0319, 0.2142, 0.9956], ["Ga", 0.2146, 0.0227, 0.9926], ["Ga", 0.0283, 0.7331, 0.991], ["Ga", 0.2876, 0.4711, 0.0125], ["Ga", 0.5248, 0.2198, 0.0055], ["Ga", 0.7237, 0.0091, 0.996], ["Ga", 0.4944, 0.7439, 0.0034], ["Ga", 0.7723, 0.4831, 0.997], ["O", 0.7337, 0.4324, 0.6354], ["O", 0.8036, 0.8075, 0.7094], ["N", 0.2605, 0.5593, 0.5991], ["Ta", 0.0499, 0.148, 0.5388], ["O", 0.1217, 0.3552, 0.6276], ["N", 0.5992, 0.0521, 0.8925], ["N", 0.1971, 0.9191, 0.9492], ["O", 0.3224, 0.5233, 0.9526], ["Ti", 0.7236, 0.4219, 0.9004], ["Ta", 0.556, 0.6611, 0.5283], ["N", 0.7281, 0.6734, 0.6429], ["Ti", 0.7334, 0.9773, 0.9004], ["O", 0.5157, 0.2602, 0.9496], ["O", 0.136, 0.4141, 0.9343], ["O", 0.4801, 0.6783, 0.8873], ["Ti", 0.0459, 0.7572, 0.6016], ["O", 0.3813, 0.3621, 0.9964], ["O", 0.5023, 0.8978, 0.8254], ["Ti", 0.0941, 0.5984, 0.7775], ["Ti", 0.7924, 0.4232, 0.7358], ["O", 0.0074, 0.0354, 0.8117], ["Ti", 0.6229, 0.9392, 0.5571], ["N", 0.3919, 0.2257, 0.7306], ["O", 0.0335, 0.1628, 0.7445], ["O", 0.2343, 0.0204, 0.7203], ["O", 0.146, 0.1581, 0.5854], ["Ti", 0.7182, 0.2748, 0.6461], ["O", 0.1245, 0.4452, 0.5524], ["O", 0.9799, 0.8479, 0.8647], ["Ti", 0.4455, 0.6279, 0.937], ["O", 0.6605, 0.2902, 0.8917], ["Ti", 0.3521, 0.0913, 0.7034], ["O", 0.0744, 0.4581, 0.7813], ["Ta", 0.074, 0.5653, 0.5268], ["O", 0.3923, 0.4451, 0.7301], ["Ti", 0.9631, 0.6249, 0.686], ["O", 0.1599, 0.1961, 0.5022], ["O", 0.4912, 0.5166, 0.5077], ["O", 0.6459, 0.9825, 0.71], ["O", 0.4467, 0.1351, 0.8276], ["O", 0.5509, 0.6254, 0.9725], ["N", 0.5988, 0.8263, 0.7601], ["O", 0.8316, 0.1993, 0.6264], ["Ti", 0.5249, 0.5585, 0.858], ["N", 0.1671, 0.1585, 0.9747], ["Ti", 0.8164, 0.0664, 0.6006], ["O", 0.7705, 0.9129, 0.5452], ["Ti", 0.5, 0.924, 0.731], ["O", 0.6334, 0.1488, 0.7662], ["O", 0.8422, 0.5295, 0.6987], ["O", 0.9579, 0.2652, 0.5364], ["O", 0.0094, 0.7764, 0.9342], ["O", 0.9135, 0.4462, 0.9794], ["O", 0.5964, 0.7842, 0.5677], ["N", 0.3065, 0.2913, 0.9123], ["Ti", 0.9194, 0.1529, 0.9085], ["O", 0.0312, 0.5698, 0.9088], ["O", 0.757, 0.871, 0.8612], ["Ta", 0.4071, 0.3802, 0.5376], ["O", 0.869, 0.4121, 0.8954], ["O", 0.4643, 0.4535, 0.5839], ["O", 0.4832, 0.4773, 0.9053], ["O", 0.8338, 0.9472, 0.7827], ["Ta", 0.0682, 0.3114, 0.7568], ["Ta", 0.3044, 0.8344, 0.9214], ["O", 0.4135, 0.72, 0.53], ["O", 0.6441, 0.1363, 0.6611], ["N", 0.9333, 0.5128, 0.5076], ["O", 0.0632, 0.5539, 0.6577], ["O", 0.1301, 0.2587, 0.8049], ["Ti", 0.1258, 0.5, 0.6101], ["Ti", 0.4795, 0.0072, 0.8584], ["O", 0.651, 0.7078, 0.4892], ["O", 0.6117, 0.2924, 0.6039], ["O", 0.0103, 0.0275, 0.5002], ["Ta", 0.2303, 0.2574, 0.616], ["O", 0.844, 0.0478, 0.867], ["O", 0.9865, 0.0216, 0.9247], ["N", 0.2013, 0.6779, 0.5235], ["O", 0.7473, 0.9275, 0.9504], ["Ti", 0.7471, 0.6073, 0.8178], ["Ti", 0.1766, 0.5681, 0.9348], ["O", 0.3898, 0.8247, 0.7448], ["N", 0.4463, 0.9899, 0.6784], ["O", 0.0274, 0.9315, 0.7294], ["N", 0.9428, 0.0473, 0.5703], ["Ti", 0.9603, 0.0369, 0.7564], ["O", 0.3374, 0.3815, 0.4824], ["Ti", 0.6313, 0.1751, 0.9246], ["Ta", 0.4059, 0.3704, 0.9393], ["Ti", 0.4976, 0.7611, 0.7947], ["O", 0.5317, 0.3399, 0.7792], ["O", 0.5545, 0.9706, 0.5127], ["O", 0.6267, 0.1197, 0.9817], ["O", 0.4297, 0.6791, 0.6055], ["O", 0.3512, 0.7389, 0.8231], ["N", 0.5563, 0.5452, 0.6422], ["O", 0.8476, 0.3431, 0.4664], ["O", 0.1855, 0.8753, 0.8732], ["Ta", 0.8042, 0.8077, 0.6543], ["O", 0.0137, 0.6515, 0.7346], ["N", 0.9544, 0.7562, 0.6476], ["O", 0.7727, 0.4927, 0.7853], ["Ti", 0.168, 0.2419, 0.9277], ["O", 0.8755, 0.8717, 0.4772], ["Ta", 0.9872, 0.6884, 0.8764], ["O", 0.7018, 0.4694, 0.9494], ["O", 0.9838, 0.8198, 0.5598], ["O", 0.8459, 0.0865, 0.7229], ["Ti", 0.9765, 0.4131, 0.9338], ["Ti", 0.1722, 0.8919, 0.7332], ["O", 0.2387, 0.689, 0.9043], ["O", 0.6982, 0.1013, 0.5673], ["O", 0.3031, 0.3076, 0.5706], ["O", 0.4591, 0.5039, 0.8157], ["Ti", 0.5037, 0.4883, 0.761], ["N", 0.7595, 0.9451, 0.6303], ["Ti", 0.6178, 0.4454, 0.5961], ["Ti", 0.8752, 0.9332, 0.8371], ["N", 0.991, 0.2567, 0.9412], ["Ta", 0.5837, 0.9809, 0.6515], ["O", 0.2151, 0.7794, 0.7043], ["Ta", 0.4878, 0.195, 0.7777], ["Ti", 0.3288, 0.6879, 0.7267], ["Ti", 0.8628, 0.3778, 0.5182], ["O", 0.1948, 0.7877, 0.5991], ["O", 0.6004, 0.6636, 0.8177], ["O", 0.2876, 0.182, 0.6603], ["O", 0.6349, 0.5001, 0.7235], ["O", 0.1027, 0.5817, 0.4673], ["O", 0.3862, 0.9418, 0.894], ["Ta", 0.6459, 0.2317, 0.5394], ["O", 0.5367, 0.9927, 0.5981], ["O", 0.6341, 0.5824, 0.5678], ["O", 0.5779, 0.8212, 0.6517], ["Ta", 0.2094, 0.7747, 0.8314], ["N", 0.4954, 0.2661, 0.5303], ["O", 0.9529, 0.2195, 0.8594], ["O", 0.78, 0.1368, 0.9284], ["Ti", 0.5824, 0.7014, 0.6188], ["O", 0.2304, 0.6244, 0.7616], ["O", 0.4592, 0.6381, 0.7554], ["N", 0.7245, 0.3666, 0.542], ["O", 0.1323, 0.6248, 0.9798], ["N", 0.0888, 0.6662, 0.8314], ["Ta", 0.2939, 0.6945, 0.5711], ["O", 0.4451, 0.0423, 0.7541], ["O", 0.1775, 0.8571, 0.7871], ["O", 0.1745, 0.3392, 0.7182], ["Ti", 0.3933, 0.5363, 0.6366], ["Ti", 0.07, 0.1577, 0.8385], ["O", 0.3372, 0.3894, 0.6499], ["O", 0.3534, 0.6142, 0.6794], ["Ti", 0.9108, 0.9301, 0.5343], ["O", 0.8591, 0.6393, 0.8571], ["N", 0.665, 0.1683, 0.4854], ["O", 0.7955, 0.7199, 0.7867], ["N", 0.3976, 0.7717, 0.9599], ["Ti", 0.6865, 0.5433, 0.6716], ["N", 0.7311, 0.2931, 0.7039], ["Ti", 0.7473, 0.8356, 0.759], ["O", 0.9203, 0.3531, 0.7443], ["O", 0.6739, 0.5179, 0.8608], ["Ti", 0.0713, 0.9081, 0.9149], ["Ta", 0.7078, 0.1378, 0.7171], ["O", 0.1446, 0.1431, 0.8843], ["Ti", 0.3206, 0.3393, 0.7037], ["O", 0.035, 0.6141, 0.5821]]}, "structure_after_r2scan": {"lattice_angstrom": [[12.272, 0.0, 0.0], [0.0, 12.272, 0.0], [0.0, 0.0, 33.451]], "sites_fractional": [["Ga", 0.9721, 0.9729, 0.4491], ["Ga", 0.2503, 0.2702, 0.464], ["Ga", 0.9819, 0.511, 0.4515], ["Ga", 0.2163, 0.7009, 0.4694], ["Ga", 0.5647, 0.0609, 0.4673], ["Ga", 0.7411, 0.2472, 0.4462], ["Ga", 0.4567, 0.4754, 0.4571], ["Ga", 0.7619, 0.7878, 0.457], ["Sb", 0.1154, 0.3738, 0.4139], ["Sb", 0.3821, 0.1312, 0.4238], ["Sb", 0.1316, 0.8616, 0.4182], ["Sb", 0.3641, 0.6297, 0.416], ["Sb", 0.6083, 0.3801, 0.4106], ["Sb", 0.8734, 0.1216, 0.4064], ["Sb", 0.6227, 0.8995, 0.4146], ["Sb", 0.8589, 0.6381, 0.4105], ["Ga", 0.0025, 0.2498, 0.3653], ["Ga", 0.2553, 0.0007, 0.372], ["Ga", 0.0024, 0.7508, 0.3673], ["Ga", 0.2455, 0.4983, 0.3679], ["Ga", 0.4914, 0.2444, 0.3674], ["Ga", 0.7479, 0.9981, 0.3634], ["Ga", 0.5013, 0.7552, 0.3696], ["Ga", 0.7438, 0.5001, 0.3665], ["Sb", 0.125, 0.125, 0.321], ["Sb", 0.375, 0.375, 0.321], ["Sb", 0.125, 0.625, 0.321], ["Sb", 0.375, 0.875, 0.321], ["Sb", 0.625, 0.125, 0.321], ["Sb", 0.875, 0.375, 0.321], ["Sb", 0.625, 0.625, 0.321], ["Sb", 0.875, 0.875, 0.321], ["Ga", 0.0, 0.0, 0.2751], ["Ga", 0.25, 0.25, 0.2751], ["Ga", 0.0, 0.5, 0.2751], ["Ga", 0.25, 0.75, 0.2751], ["Ga", 0.5, 0.0, 0.2751], ["Ga", 0.75, 0.25, 0.2751], ["Ga", 0.5, 0.5, 0.2751], ["Ga", 0.75, 0.75, 0.2751], ["Sb", 0.125, 0.375, 0.2293], ["Sb", 0.375, 0.125, 0.2293], ["Sb", 0.125, 0.875, 0.2293], ["Sb", 0.375, 0.625, 0.2293], ["Sb", 0.625, 0.375, 0.2293], ["Sb", 0.875, 0.125, 0.2293], ["Sb", 0.625, 0.875, 0.2293], ["Sb", 0.875, 0.625, 0.2293], ["Ga", 0.0, 0.25, 0.1834], ["Ga", 0.25, 0.0, 0.1834], ["Ga", 0.0, 0.75, 0.1834], ["Ga", 0.25, 0.5, 0.1834], ["Ga", 0.5, 0.25, 0.1834], ["Ga", 0.75, 0.0, 0.1834], ["Ga", 0.5, 0.75, 0.1834], ["Ga", 0.75, 0.5, 0.1834], ["Sb", 0.125, 0.125, 0.1376], ["Sb", 0.375, 0.375, 0.1376], ["Sb", 0.125, 0.625, 0.1376], ["Sb", 0.375, 0.875, 0.1376], ["Sb", 0.625, 0.125, 0.1376], ["Sb", 0.875, 0.375, 0.1376], ["Sb", 0.625, 0.625, 0.1376], ["Sb", 0.875, 0.875, 0.1376], ["Ga", 0.9992, 0.9964, 0.0901], ["Ga", 0.252, 0.2463, 0.0897], ["Ga", 0.9986, 0.5034, 0.089], ["Ga", 0.2447, 0.7545, 0.0925], ["Ga", 0.4985, 0.9972, 0.0914], ["Ga", 0.7595, 0.2442, 0.0906], ["Ga", 0.5096, 0.4935, 0.093], ["Ga", 0.7528, 0.7501, 0.0904], ["Sb", 0.1224, 0.3701, 0.0447], ["Sb", 0.3748, 0.1133, 0.043], ["Sb", 0.1277, 0.8789, 0.0422], ["Sb", 0.379, 0.6261, 0.0542], ["Sb", 0.6405, 0.374, 0.0459], ["Sb", 0.8813, 0.1178, 0.0405], ["Sb", 0.6249, 0.8743, 0.0457], ["Sb", 0.8801, 0.6366, 0.0404], ["Ga", 0.0358, 0.2178, 0.9958], ["Ga", 0.2213, 0.027, 0.9921], ["Ga", 0.0361, 0.7311, 0.9925], ["Ga", 0.2953, 0.4661, 0.0142], ["Ga", 0.5287, 0.2248, 0.0069], ["Ga", 0.7282, 0.0117, 0.9977], ["Ga", 0.4958, 0.7446, 0.0049], ["Ga", 0.7793, 0.4853, 0.9981], ["O", 0.7385, 0.4377, 0.6349], ["O", 0.816, 0.8056, 0.7092], ["N", 0.2688, 0.5676, 0.6028], ["Ta", 0.0516, 0.1522, 0.5368], ["O", 0.1358, 0.361, 0.6311], ["N", 0.603, 0.055, 0.8952], ["N", 0.2063, 0.9236, 0.9484], ["O", 0.3266, 0.5145, 0.9568], ["Ti", 0.7343, 0.4254, 0.9012], ["Ta", 0.5618, 0.6667, 0.5289], ["N", 0.7398, 0.6696, 0.6435], ["Ti", 0.7334, 0.9719, 0.903], ["O", 0.5273, 0.266, 0.9507], ["O", 0.1418, 0.4092, 0.9365], ["O", 0.4932, 0.6836, 0.8902], ["Ti", 0.05, 0.7624, 0.6011], ["O", 0.3892, 0.3562, 0.998], ["O", 0.5192, 0.9115, 0.826], ["Ti", 0.0962, 0.625, 0.7751], ["Ti", 0.801, 0.4304, 0.7382], ["O", 0.0038, 0.0248, 0.819], ["Ti", 0.6268, 0.943, 0.5571], ["N", 0.4146, 0.2396, 0.7284], ["O", 0.042, 0.1725, 0.7699], ["O", 0.2492, 0.0473, 0.7204], ["O", 0.1441, 0.1598, 0.5854], ["Ti", 0.7277, 0.2813, 0.6474], ["O", 0.1345, 0.45, 0.5547], ["O", 0.9783, 0.85, 0.8694], ["Ti", 0.4362, 0.6339, 0.9376], ["O", 0.6763, 0.2917, 0.894], ["Ti", 0.372, 0.1054, 0.7016], ["O", 0.1003, 0.4839, 0.7742], ["Ta", 0.0806, 0.5689, 0.5288], ["O", 0.3841, 0.4599, 0.7392], ["Ti", 0.9634, 0.6335, 0.6843], ["O", 0.1654, 0.2037, 0.5035], ["O", 0.501, 0.5196, 0.5095], ["O", 0.6659, 0.9923, 0.7133], ["O", 0.4609, 0.1492, 0.828], ["O", 0.5391, 0.6207, 0.9741], ["N", 0.6137, 0.8318, 0.761], ["O", 0.841, 0.209, 0.6262], ["Ti", 0.5323, 0.5643, 0.8613], ["N", 0.1693, 0.1612, 0.9739], ["Ti", 0.8253, 0.0758, 0.6003], ["O", 0.7763, 0.9193, 0.5486], ["Ti", 0.5191, 0.9393, 0.7336], ["O", 0.6507, 0.1629, 0.7685], ["O", 0.8496, 0.5321, 0.7008], ["O", 0.9564, 0.2675, 0.5351], ["O", 0.0202, 0.7739, 0.9364], ["O", 0.9205, 0.4493, 0.98], ["O", 0.6012, 0.7911, 0.568], ["N", 0.3147, 0.2836, 0.9146], ["Ti", 0.9262, 0.1494, 0.909], ["O", 0.0501, 0.5719, 0.9075], ["O", 0.7536, 0.8668, 0.8635], ["Ta", 0.4152, 0.3845, 0.5403], ["O", 0.8793, 0.422, 0.8957], ["O", 0.4789, 0.456, 0.5852], ["O", 0.4789, 0.4794, 0.9048], ["O", 0.8357, 0.9539, 0.7843], ["Ta", 0.0779, 0.3293, 0.7645], ["Ta", 0.3148, 0.8399, 0.9206], ["O", 0.4196, 0.7237, 0.5323], ["O", 0.6572, 0.1445, 0.6641], ["N", 0.9411, 0.5131, 0.5087], ["O", 0.0679, 0.5624, 0.6586], ["O", 0.1222, 0.3061, 0.8173], ["Ti", 0.1348, 0.5044, 0.6116], ["Ti", 0.4877, 0.0193, 0.8588], ["O", 0.6572, 0.7145, 0.4904], ["O", 0.6188, 0.2937, 0.6059], ["O", 0.0108, 0.0335, 0.4996], ["Ta", 0.2315, 0.2538, 0.6151], ["O", 0.845, 0.0401, 0.8712], ["O", 0.995, 0.0213, 0.9286], ["N", 0.209, 0.6796, 0.5266], ["O", 0.7496, 0.9248, 0.9532], ["Ti", 0.7558, 0.6156, 0.8207], ["Ti", 0.1848, 0.5664, 0.9373], ["O", 0.4069, 0.8419, 0.7474], ["N", 0.4668, 0.9932, 0.6812], ["O", 0.0418, 0.9475, 0.7349], ["N", 0.9499, 0.0502, 0.5702], ["Ti", 0.9654, 0.0405, 0.7648], ["O", 0.3451, 0.3863, 0.485], ["Ti", 0.6431, 0.1772, 0.927], ["Ta", 0.4125, 0.3691, 0.9405], ["Ti", 0.5123, 0.7728, 0.7974], ["O", 0.5426, 0.3532, 0.7815], ["O", 0.5556, 0.9771, 0.5138], ["O", 0.6317, 0.1231, 0.9836], ["O", 0.4365, 0.6938, 0.6093], ["O", 0.3686, 0.7526, 0.8278], ["N", 0.5594, 0.5595, 0.6463], ["O", 0.8397, 0.3472, 0.4677], ["O", 0.1881, 0.8494, 0.8752], ["Ta", 0.8031, 0.8137, 0.6546], ["O", 0.0169, 0.6735, 0.7316], ["N", 0.9543, 0.7623, 0.6456], ["O", 0.7812, 0.5035, 0.7876], ["Ti", 0.1725, 0.2448, 0.9268], ["O", 0.876, 0.8781, 0.4779], ["Ta", 0.9986, 0.6919, 0.8768], ["O", 0.7087, 0.4706, 0.9502], ["O", 0.9905, 0.8212, 0.5579], ["O", 0.8656, 0.1068, 0.7284], ["Ti", 0.9834, 0.4132, 0.9347], ["Ti", 0.1889, 0.9198, 0.7355], ["O", 0.2691, 0.6794, 0.9126], ["O", 0.7029, 0.1072, 0.5676], ["O", 0.3089, 0.3138, 0.5735], ["O", 0.4654, 0.5171, 0.8174], ["Ti", 0.5081, 0.5014, 0.7641], ["N", 0.7768, 0.9617, 0.6341], ["Ti", 0.6347, 0.4398, 0.5923], ["Ti", 0.8737, 0.9284, 0.8399], ["N", 0.9896, 0.2576, 0.9417], ["Ta", 0.6032, 0.9887, 0.6523], ["O", 0.2298, 0.8058, 0.7072], ["Ta", 0.5039, 0.2081, 0.7783], ["Ti", 0.3409, 0.7114, 0.7297], ["Ti", 0.8632, 0.3832, 0.5175], ["O", 0.1994, 0.7948, 0.6012], ["O", 0.6107, 0.6734, 0.8202], ["O", 0.3062, 0.1855, 0.657], ["O", 0.6402, 0.5087, 0.7263], ["O", 0.1078, 0.5906, 0.4696], ["O", 0.3889, 0.951, 0.8917], ["Ta", 0.6488, 0.2336, 0.5393], ["O", 0.5482, 0.9974, 0.6005], ["O", 0.6372, 0.5941, 0.5713], ["O", 0.6166, 0.8302, 0.6522], ["Ta", 0.2241, 0.783, 0.8251], ["N", 0.4976, 0.2644, 0.534], ["O", 0.9404, 0.2169, 0.8582], ["O", 0.7881, 0.1321, 0.9319], ["Ti", 0.5962, 0.6986, 0.6185], ["O", 0.2347, 0.6775, 0.7708], ["O", 0.465, 0.6533, 0.7585], ["N", 0.722, 0.3752, 0.5447], ["O", 0.138, 0.6206, 0.9826], ["N", 0.0898, 0.6825, 0.8289], ["Ta", 0.3013, 0.7027, 0.5746], ["O", 0.4588, 0.0577, 0.7549], ["O", 0.2055, 0.8979, 0.7904], ["O", 0.1861, 0.3242, 0.7248], ["Ti", 0.4011, 0.5517, 0.6412], ["Ti", 0.0602, 0.1721, 0.8348], ["O", 0.352, 0.4113, 0.6576], ["O", 0.3595, 0.6312, 0.6842], ["Ti", 0.9151, 0.9334, 0.5341], ["O", 0.868, 0.6406, 0.8604], ["N", 0.6642, 0.1715, 0.4863], ["O", 0.8107, 0.7305, 0.7907], ["N", 0.4077, 0.7869, 0.9609], ["Ti", 0.6904, 0.5459, 0.673], ["N", 0.7435, 0.3033, 0.7049], ["Ti", 0.7611, 0.8383, 0.7593], ["O", 0.9302, 0.3632, 0.7505], ["O", 0.6804, 0.5244, 0.863], ["Ti", 0.0766, 0.9076, 0.9164], ["Ta", 0.7248, 0.1462, 0.7197], ["O", 0.1325, 0.1525, 0.8816], ["Ti", 0.3289, 0.3544, 0.7083], ["O", 0.0403, 0.6168, 0.5834]]}, "definitions": "The barrier for holes is the channel's valence edge less the insulator's, and that for electrons is the insulator's conduction edge less the channel's. By our own rule, the glass's valence edge passes over one filled level for every 20 anions, which in oxides usually puts it 0.2 to 0.7 eV under the highest, and with nitrogen can put it further. Its conduction edge passes over up to as many empty levels that are spread over fewer than ten atoms.", "run_times": ["r²SCAN and HSE06 on the channel's crystal in our DFT code (8 atoms): 64 s on 16 vCPUs (AMD EPYC).", "melt, quench and vibrations of the glass with PET-MAD, 6 runs (109 atoms): 1,966 to 2,389 s each on 4 vCPUs (AMD EPYC).", "r²SCAN relaxation of the glass in our DFT code, 6 runs (109 atoms): 270 to 823 s each on 16 vCPUs (AMD EPYC).", "levels of the glass in our DFT code, once with HSE06 and twice with dielectric-dependent PBE0, 6 runs (109 atoms): 324 to 640 s each on 16 vCPUs (AMD EPYC, Intel Xeon).", "melt and quench of the insulator on the channel with PET-MAD, 10 runs (256 atoms): 622 to 1,309 s each on 16 vCPUs (AMD EPYC, Intel Xeon).", "r²SCAN relaxation of the stack in our DFT code, 10 runs (256 atoms): 350 to 679 s each on 16 vCPUs (AMD EPYC, Intel Xeon)."]}